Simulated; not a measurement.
{"formula": "La4GeTe2Se", "space_group": "P2/m", "property": "electric field gradients and quadrupole couplings", "method": {"name": "r²SCAN+rVV10", "program": "dft", "known_error": "In our tests on 74 crystals, 83 quadrupole couplings of various elements lay typically 10% from the measured ones, and within 25% four times in five, though small ones can be far off."}, "notes": ["The gradients are for atoms at rest. Vzz is the tensor's principal value of largest size. A coupling is the size of eQVzz/h, for the isotope's tabulated quadrupole moment Q (Stone, IAEA, INDC(NDS)-0833, 2021). A site's number counts its element's sites in the structure's order.", "Spin–orbit coupling is left out, which can move the gradients at and beside Te. In our tests it moved some heavy elements' by next to nothing, and Bi's in Bi₂Se₃ by over half."], "caution": "Some of these results are doubtful; see the notes after them.", "structure": {"cell": {"a": 7.679, "b": 4.443, "c": 7.854, "beta": 109.14}, "sites": [["La", "2m", 0.2518, 0, 0.7737], ["La", "2n", 0.237, 0.5, 0.2256], ["Ge", "1a", 0, 0, 0], ["Te", "1f", 0, 0.5, 0.5], ["Te", "1g", 0.5, 0, 0.5], ["Se", "1e", 0.5, 0.5, 0]], "relaxed_in": "r²SCAN+rVV10", "starting_structure": "a calculated one from the Alexandria database"}, "values": {"sites": {"La1": {"Vzz_1e21_V_per_m2": -5.04, "asymmetry": 0.01, "Vzz_axis": "along its bonds to Ge and Te", "isotope": "139La", "quadrupole_coupling_size_MHz": 25.1, "highest_NQR_line_MHz": 5.38}, "La2": {"Vzz_1e21_V_per_m2": 5.25, "asymmetry": 0.13, "Vzz_axis": "along its bonds to Se and Te", "isotope": "139La", "quadrupole_coupling_size_MHz": 26.1, "highest_NQR_line_MHz": 5.59}, "Ge": {"Vzz_1e21_V_per_m2": -0.82, "asymmetry": 0.84, "isotope": "73Ge", "quadrupole_coupling_size_MHz": 3.87, "highest_NQR_line_MHz": 0.606}, "Te1": {"Vzz_1e21_V_per_m2": -2.03, "asymmetry": 0.94}, "Te2": {"Vzz_1e21_V_per_m2": 2.88, "asymmetry": 0.57}, "Se": {"Vzz_1e21_V_per_m2": -1.42, "asymmetry": 0.04}}}, "ground_state": {"method": "r²SCAN+rVV10", "program": "dft", "energy_above_hull_meV_per_atom": 1, "magnetic_order": "none"}, "notes_on_the_results": {"notes": ["At Ge, Te1, Te2 and Se, a coarser mesh of k-points may change the gradient by up to a quarter, or by 0.04 × 10²¹ V/m² where it is small.", "Where the asymmetry is near 1, Vzz's sign and axis say little."]}, "run_times": {"this_property": ["r²SCAN+rVV10 single point with electric field gradients, 2 runs (8 atoms): 25 s (686 k-points) and 47 s (1,620 k-points) on 16 vCPUs (AMD EPYC)."]}}